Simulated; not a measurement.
{"formula": "C3H3LiMnO6", "space_group": "P2_13", "property": "magnetic ground state among collinear orders", "method": {"name": "r²SCAN+U+rVV10 (U = 1.7 eV on Mn)", "program": "dft", "known_error": "On oxides and halides with a U in our tests, it told rightly whether a magnet has a net moment or is an antiferromagnet in 158 of 184, missed measured ordered moments by 0.3 μB on average, and gave an order to 10 of 11 that really have none. Its competing phases and elements may have used any of our builds. Put on one zero, their energies agreed within 0.13 meV per atom in nine of ten, but about one magnetic run in fifty ended in another state."}, "notes": ["The moments are spins alone, and a site's is that within a sphere whose radius is about 0.4 of its atom's shortest bond.", "In our tests on oxides of divalent Mn or Ni, the gap in r²SCAN with a U was mostly too narrow, by up to 1.8 eV."], "caution": "Some of these results are doubtful; see the notes after them.", "structure": {"cell": {"a": 8.658}, "sites": [["Li", "4a", 0.0814, 0.0814, 0.0814], ["Mn", "4a", 0.6125, 0.6125, 0.6125], ["H", "12b", 0.0288, 0.4526, 0.7621], ["C", "12b", 0.0165, 0.2386, 0.4047], ["O", "12b", 0.0512, 0.1223, 0.3258], ["O", "12b", 0.0513, 0.8565, 0.1453]], "relaxed_in": "r²SCAN+U+rVV10 (U = 1.7 eV on Mn)", "starting_structure": "a calculated one from the Materials Cloud three-dimensional crystals database, as copied in the data set Massive Atomic Diversity"}, "values": {"magnetic_order": "antiferromagnetic", "kind_of_order_is_decided_in_this_method": false, "net_moment_μB_per_formula_unit": 0.0, "site_moments_μB": {"Mn": [4.28, -4.28]}, "list_of_orders": [{"order": "the ground state's order (spins opposed in 2/3 of the Mn–Mn pairs at 5.31 Å)", "energy_meV_per_magnetic_atom": -0.4}, {"order": "spins opposed in half of the Mn–Mn pairs at 5.31 Å", "energy_meV_per_magnetic_atom": -0.3}, {"order": "spins opposed in 1/3 of the Mn–Mn pairs at 5.31 Å", "energy_meV_per_magnetic_atom": -0.2}, {"order": "parallel spins", "energy_meV_per_magnetic_atom": 0}]}, "ground_state": {"method": "r²SCAN+U+rVV10", "program": "dft", "energy_above_hull_meV_per_atom": 141}, "notes_on_the_results": {"notes": ["By their coarse meshes of k-points, the list's energies can be several meV off.", "The lowest orders that were compared lie within 1 meV per magnetic atom of each other, so in this method the crystal would order only below about 10 K, if at all, unless other pairs of spins couple more strongly.", "The magnetic order is undecided, since the lowest states are too close to rank with confidence. One of them has a net moment of 5.0 μB per formula unit, and the values are for another. Spins are opposed in 2/3 of the Mn–Mn pairs at 5.31 Å. The spins form alternating (100) layers, 1.9 to 2.4 Å apart.", "This is the lowest state found from four collinear starts. The list's distances and energies, per Mn, are from rougher runs with fewer k-points, on the structure relaxed from parallel spins. With the full k-points, and relaxed only where that promised a gain, this state lies 0.4 meV per Mn below parallel spins. Relaxing this order promised next to no gain, so its structure is the one to which the parallel start relaxed. The gap depends on the order: in r²SCAN+U+rVV10 and on the same k-points, another state, with a net moment of 5.0 μB per formula unit, has a gap that is 0.09 eV narrower."]}}